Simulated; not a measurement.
{"formula": "NiSbAsO6", "space_group": "P-31c", "property": "refractive index and optical absorption", "method": {"name": "r²SCAN+U by independent particles, moved to HSE06's gap, without excitons, local fields, phonons or spin–orbit coupling", "program": "dft", "known_error": "We have no test on magnets, and in our tests on 54 other crystals with direct gaps over 1.2 eV, it missed the refractive index measured below the gap by 3% on average."}, "notes": ["In a magnet one shift for all transitions is crude, and those within an ion's own shell, which colour many such crystals, are missing. If p, d or f levels of Sb form a band edge, spin–orbit coupling mixes them, which can shrink the spread between polarisations.", "The onsets share the error of HSE06's gap. In our tests on 44 magnetic insulators of 3d metals, HSE06 missed the measured gap, mostly an edge of absorption, by 0.7 eV on average, and was usually too wide.", "The remaining notes are on the crystal's structure and ground state.", "In our tests on oxides of divalent Mn or Ni, the gap in r²SCAN with a U was mostly too narrow, by up to 1.8 eV.", "r²SCAN+U can choose the wrong magnetic order, or give one to a crystal that really has none."], "structure": {"cell": {"a": 4.982, "c": 8.853}, "sites": [["Ni", "2b", 0, 0, 0], ["Sb", "2c", "1/3", "2/3", 0.25], ["As", "2d", "2/3", "1/3", 0.25], ["O", "12i", 0.0215, 0.3665, 0.6335]], "relaxed_in": "r²SCAN+U (U = 2.4 eV on Ni)", "starting_structure": "a calculated one from the Alexandria database"}, "values": {"refractive_index_at_long_wavelengths": 1.95, "electronic_permittivity": 3.79, "refractive_index_at_589_nm": 1.98, "refractive_index_at_589_nm_by_polarisation": {"across c": 2.01, "along c": 1.93}, "birefringence_at_long_wavelengths": 0.074, "birefringence_at_589_nm": 0.075, "abbe_number": 41, "onset_of_direct_absorption_at_1_per_μm_eV": 4.42, "onset_above_band_gap_eV": 0.43, "onset_of_direct_absorption_at_10_per_μm_eV": 5.24, "direct_absorption_at_589_nm_per_μm": 0, "efficiency_of_an_ideal_solar_cell_0.5_μm_thick_by_direct_absorption_percent": 0.0}, "ground_state": {"method": "r²SCAN+U", "program": "dft", "energy_above_hull_meV_per_atom": 63, "magnetic_order": "antiferromagnetic"}, "notes_on_the_results": {"notes": ["Every transition is moved up by 1.18 eV, which makes the least direct gap 4.36 eV, as in HSE06. The band gap in HSE06 is 3.99 eV, and without phonons nothing is absorbed between the two.", "The transition across r²SCAN+U's least direct gap, at Γ, is allowed: its Kane energy 2|p|²/m is 1.76 eV, as a mean over polarisations (0.05 across c and 5.2 along c). That is summed over the 3 transitions within about 0.03 eV of the lowest.", "Some polarisation reaches 1 per μm at 4.37 eV, and at 4.90 eV all of them do, a spread of 0.53 eV. By axis, it is first reached at 4.90 eV across c and 4.37 eV along c.", "Up to 11 eV, the mean ε₂, smoothed by 0.1 eV, has a peak of 2.9 at 7.4 eV."]}, "run_times": {"this_property": ["HSE06 single point with band energies (18 atoms, 48 k-points, bands at 3 k-points, spin-polarised): 62 s on 16 vCPUs (AMD EPYC).", "r²SCAN+U single point with independent-particle optics (18 atoms, 320 k-points, 140 bands, k·p interpolation between the k-points, spin-polarised): 55 s on 16 vCPUs (AMD EPYC).", "r²SCAN+U single point with independent-particle optics (18 atoms, 320 k-points, 1 k-point for the optics, 37 empty bands, spin-polarised): 31 s on 16 vCPUs (AMD EPYC).", "Together these used 39 vCPU-minutes."]}}